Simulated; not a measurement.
{"formula": "Mn21Ga2C6", "space_group": "C2", "property": "magnetic ground state among collinear orders", "method": {"name": "r²SCAN", "program": "dft", "known_error": "On metals of V to Ni other than oxides and halides in our tests, it told rightly whether a magnet has a net moment or is an antiferromagnet in 82 of 96, made strong magnets' net moments 14% too large on average, and gave moments to 13 of 22 that have no magnetic order. Its competing phases and elements may have used any of our builds. Put on one zero, their energies agreed within 0.13 meV per atom in nine of ten, but about one magnetic run in fifty ended in another state."}, "notes": ["The moments are spins alone, and a site's is that within a sphere whose radius is about 0.4 of its atom's shortest bond.", "A label such as Mn3 counts that element's sites, in the structure's order.", "Plain r²SCAN's moments in the antiferromagnetic metals that we tested were about right where the measured ones are large, but 1 to 2 μB too high where those are about 2 μB or less. Plain r²SCAN also gives moments, small or large, to many metals that have no magnetic order.", "r²SCAN's large moments on Mn made several metals' volumes over 5% too large in our tests."], "caution": "Some of these results are doubtful; see the notes after them.", "values": {"magnetic_order": "antiferromagnetic", "kind_of_order_is_decided_in_this_method": true, "net_moment_μB_per_formula_unit": 0.0, "site_moments_μB": {"Mn3": [3.54, -3.54], "Mn5": [2.61, -2.61], "Mn6": [2.51, -2.51], "Mn7": [2.7, -2.7], "Mn8": [2.99, -2.99], "Mn10": [2.57, -2.57], "Mn9": [2.67, -2.67], "Mn1": [2.54, -2.54], "Mn2": [2.66, -2.66], "Mn11": [3.09, -3.09], "Mn12": [2.84, -2.84], "Mn4": [3.11, -3.11], "Ga": [0.04, -0.04], "C1": [0.03, -0.03]}, "list_of_orders": [{"order": "the ground state's order (spins opposed in 2/3 of the Mn–Mn pairs at 2.47 Å, all at 2.51 Å and 5/12 of the other Mn–Mn pairs at 2.61 Å)", "energy_meV_per_magnetic_atom": -160}, {"order": "spins opposed in 2/3 of the Mn–Mn pairs at 2.47 Å, all at 2.51 Å and 1/3 of the other Mn–Mn pairs at 2.61 Å", "energy_meV_per_magnetic_atom": -150}, {"order": "spins opposed in all of the Mn–Mn pairs at 2.47 Å, all at 2.51 Å and half of the other Mn–Mn pairs at 2.61 Å", "energy_meV_per_magnetic_atom": -144}, {"order": "parallel spins", "energy_meV_per_magnetic_atom": 0}]}, "structure": {"cell": {"a": 13.086, "b": 7.791, "c": 7.607, "beta": 124.1}, "sites": [["Mn", "2a", 0, 0, 0], ["Mn", "2a", 0, 0.3196, 0], ["Mn", "2a", 0, 0.6578, 0], ["Mn", "4c", 0.002, 0.662, 0.3446], ["Mn", "4c", 0.1141, 0.1656, 0.8447], ["Mn", "4c", 0.1135, 0.9393, 0.6118], ["Mn", "4c", 0.1163, 0.3895, 0.6103], ["Mn", "4c", 0.1199, 0.161, 0.3821], ["Mn", "4c", 0.1662, 0.4861, 0.3268], ["Mn", "4c", 0.1657, 0.8273, 0.3368], ["Mn", "4c", 0.1701, 0.8392, 0.0037], ["Mn", "4c", 0.1719, 0.4957, 0.9974], ["Ga", "4c", 0.2386, 0.6681, 0.7498], ["C", "4c", 0.0015, 0.3815, 0.7273], ["C", "4c", 0.0018, 0.9446, 0.2767], ["C", "4c", 0.2267, 0.163, 0.7204]], "relaxed_in": "r²SCAN", "starting_structure": "a calculated one from the Alexandria database"}, "ground_state": {"method": "r²SCAN", "program": "dft", "energy_above_hull_meV_per_atom": 113}, "notes_on_the_results": {"notes": ["By their coarse meshes of k-points, the list's energies can be several meV off.", "The crystal's relaxation began in space group Fm-3m with 29 atoms in the primitive cell, and didn't keep that symmetry.", "Spins are opposed in all of the Mn4–Mn4 pairs at 2.39 Å and in all of the Mn11–Mn12 pairs at 2.41 Å.", "This is the lowest state found from 98 collinear starts. The list's distances and energies, per Mn, are from rougher runs with fewer k-points, on one structure from earlier in the search, far from the final one. With the two compared states relaxed and with the full k-points, this state lies 87 meV per Mn below the state that parallel spins led to. Some spins of a parallel start turned over by themselves, so there is no relaxed parallel state to compare with. The list leaves out further states, from −135 up.", "By our own fit to the orders' energies, the couplings compete. So a non-collinear order, which this search leaves out, may be lower."]}}